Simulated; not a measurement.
{"material": "amorphous Hf₇₈Al₂₂ oxide", "nominal_atomic_percent": {"Al": 7.61, "Hf": 26.99, "O": 65.4}, "how_its_cells_were_made": "The learned potential PET-MAD-S 1.6 cooled 6 melts of about 103 atoms (starting temperature 4100 to 4500 K) at 90 to 99 K/ps, with its pressure corrected to DFT's, to 45% of their starting temperature, and then to 300 K in a few ps. VASP, in r²SCAN+rVV10 without spin, then relaxed each glass's atoms and volume at 0 K. Springs kept the hot anions from pairing. So fast a quench leaves more disorder than a real glass has, and the composition may really crystallise or unmix.", "cell": "Number 5 of 6. One cell's values scatter about the glass's.", "atoms_in_the_cell": {"Al": 8, "Hf": 28, "O": 68}, "structure": {"method": "A learned potential's quench, last relaxed in r²SCAN+rVV10 by our DFT code.", "cubic_cell_side_angstrom": 10.696, "positions_angstrom": {"Al": [[5.83, 3.74, 3.4], [5.74, 1.63, 5.75], [3.39, 7.77, 4.44], [7.85, 2.45, 8.28], [5.37, 0.47, 0.87], [10.37, 1.33, 9.06], [6.51, 6.58, 3.89], [9.92, 5.19, 7.85]], "Hf": [[10.68, 2.32, 5.55], [0.6, 2.17, 1.18], [2.5, 0.46, 9.68], [0.68, 10.04, 4.03], [8.13, 0.79, 3.39], [0.24, 8.86, 0.24], [5.17, 6.58, 1.34], [9.16, 7.8, 2.97], [7.71, 2.51, 0.74], [3.03, 1.67, 3.28], [1.39, 8.39, 7.53], [9.1, 4.11, 3.14], [4.82, 8.68, 9.38], [3.47, 9.2, 1.83], [9.84, 5.65, 0.28], [1.43, 5.21, 2.5], [1.85, 3.36, 8.21], [8.48, 9.76, 8.57], [7.51, 4.18, 6.07], [3.96, 3.43, 0.71], [3.17, 0.21, 6.35], [9.1, 7.74, 6.17], [1.52, 5.51, 5.72], [5.95, 9.24, 5.82], [2.35, 6.14, 10.14], [7.44, 8.96, 0.81], [4.47, 6.3, 6.97], [6.8, 5.32, 9.47]], "O": [[10.03, 8.77, 7.69], [4.09, 1.51, 5.04], [10.27, 8.28, 4.65], [1.24, 0.74, 2.55], [1.67, 1.32, 4.96], [7.19, 0.53, 1.22], [7.25, 3.32, 9.64], [2.34, 6.21, 3.98], [3.64, 6.81, 8.71], [1.12, 7.72, 9.45], [9.51, 2.16, 2.38], [5.51, 5.38, 2.95], [10.02, 5.94, 2.83], [5.55, 2.2, 0.45], [7.04, 7.28, 2.23], [8.76, 5.84, 9.26], [3.0, 9.57, 8.22], [6.71, 0.43, 4.74], [5.44, 4.86, 0.2], [5.35, 8.13, 7.48], [8.83, 3.02, 4.95], [8.87, 3.69, 7.64], [2.69, 7.29, 6.17], [3.01, 4.71, 6.81], [6.11, 5.22, 7.6], [0.94, 6.61, 0.94], [1.08, 2.23, 9.76], [6.75, 9.5, 9.51], [4.04, 9.33, 5.2], [5.25, 0.16, 6.83], [0.53, 10.46, 9.37], [0.46, 4.18, 4.28], [4.23, 0.31, 2.32], [5.22, 6.96, 5.16], [2.82, 1.75, 0.58], [8.31, 4.53, 1.14], [0.5, 4.1, 6.8], [3.0, 4.19, 9.65], [7.66, 7.8, 4.64], [3.16, 5.37, 1.28], [0.3, 6.62, 6.9], [7.21, 2.79, 2.78], [2.0, 3.24, 2.4], [0.11, 4.12, 1.24], [9.51, 1.93, 10.57], [9.14, 7.51, 0.81], [0.28, 1.77, 7.41], [9.77, 0.57, 4.61], [8.67, 5.86, 6.57], [2.01, 9.76, 0.54], [4.32, 7.68, 2.87], [7.71, 9.06, 6.86], [8.21, 9.61, 2.69], [2.92, 1.62, 7.93], [7.65, 5.16, 4.19], [4.42, 3.02, 2.69], [3.68, 7.7, 0.27], [9.12, 9.68, 10.48], [5.48, 9.24, 1.1], [6.76, 2.39, 6.99], [5.85, 3.41, 5.09], [8.72, 0.96, 8.35], [1.43, 9.77, 6.04], [10.66, 9.04, 2.27], [4.4, 10.6, 10.12], [2.31, 8.97, 3.48], [0.51, 5.04, 9.25], [6.29, 7.17, 10.29]]}}, "density": {"method": "The volume that VASP's r²SCAN+rVV10 gave after the learned potential's quench.", "known_error": "It was 4% from the measured density (root mean square) in 45 oxide glasses and dense films.", "g_per_cm3": 8.55}, "thermal_conductivity": {"method": "Calculated by the harmonic theory of Allen and Feldman, in r²SCAN+rVV10 without spin, by our plane-wave PAW DFT code. That relaxed the cell's atoms again at its volume, to 0.003 eV/Å, and found its force constants by perturbation theory, at 500 eV and Γ. They were interpolated to 4×4×4 wavevectors, with the long-ranged forces of the Born charges. A mode's diffusivity sums its couplings to the others by the heat flux, and we gave that sum's delta function a Gaussian's standard deviation of 1.2 meV, which is four spacings of the lower half of the modes. The modes have Bose–Einstein statistics, and the structure is frozen at every temperature. Anharmonicity, the long free paths of sound waves, any electrons' heat and a film's interfaces are left out.", "known_error": "It usually reads low, and it failed its check on films. For about 55 bulk oxide glasses at room temperature, it gave a median 0.8 of the measured value, and 0.65 to 1.1 for eight in ten. About a quarter of those were measured as diffusivities, which we multiplied by our own heat capacities. For 19 oxide and nitride films the median was 0.8 too, but that range was 0.5 to 1.6, and it predicted the changes between one laboratory's films no better than assuming none. In–Zn and In–Ga–Zn oxides read 0.45 to 0.75, and no oxide of Hf or Zr could be checked. Other temperatures are nearly unchecked, and the cold values can be much lower still, as Si₃N₄'s was at 100 K.", "at_300_k_w_per_m_k": 0.884, "along_x_y_and_z_at_300_k_w_per_m_k": [0.94, 0.843, 0.87], "by_temperature_w_per_m_k": {"100 K": 0.41, "150 K": 0.579, "200 K": 0.712, "250 K": 0.812, "300 K": 0.884, "400 K": 0.976, "500 K": 1.03, "600 K": 1.06}}, "dielectric_response": {"method": "Perturbation theory in r²SCAN+rVV10 by our DFT code, on a shifted 2×2×2 mesh, with the ions' part from the harmonic modes at Γ. One soft mode can dominate that part in a cell.", "known_error": "These weren't themselves checked against measurements. In 356 oxide cells both constants were a median 2% above those of a method in VASP, whose static constant erred by about 25% against measured oxides. That one was 1.6 to 1.8 times too high for five of nine films with much La or Zr, and only 0.4 to 0.6 of the four highest measured constants, those of Nb₂O₅, SrTa₂O₆, LaLuO₃ and a bismuth borate.", "electronic_dielectric_constant": 4.13, "static_dielectric_constant": 18.0, "mean_born_charges_e": {"Al": 3.1, "Hf": 4.87, "O": -2.37}}, "run_times": ["r²SCAN+rVV10 relaxation, perturbation theory with a field and Allen–Feldman sums in our DFT code (104 atoms): 815 s on 16 vCPUs (AMD EPYC)."]}